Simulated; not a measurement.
{"defect": "interstitial H", "place": "0.2 Å into the amorphous HfSiO₄ from interface 1, the upper (001) face of Si under HfSiO₄", "stack": "HfSiO₄ on Si(001)", "series": ["interstitial H in a stack of HfSiO₄ on Si(001), by its depth at interface 1, the upper (001) face of Si under HfSiO₄"], "model": "The clean cell has 234 atoms and is 10.9 × 10.9 Å in the plane. It repeats 17 Å of Si and 16 Å of amorphous HfSiO₄, with no vacuum. The cell is a periodic stack of 17 Å of Si(001), at its own r²SCAN lattice in the plane, and 16 Å of amorphous HfSiO₄, of about 5.5 g/cm³. The channel's two faces have 24 Si–O and 4 Si–H bonds, and 2 Si–Si between their own atoms. The film has just enough oxygen to close every shell. The learned potentials NEP89 and PET-MAD melted the film and cooled it over about 160 ps, with restraints that kept the faces' chosen bonds, the layers and a small dipole, and kept it from crystallising. It was chosen from several such quenches for a clean gap and a weak field in the channel, in r²SCAN. r²SCAN made and undid 24 defects in it, to let it settle, and relaxed its atoms and its period. A real interface has many local structures, and this is only one model.", "method": "Plane-wave PAW DFT in our DFT code, with waves that fade out about a cutoff of 510 eV and end at 561, the one k-point (¼, ¼, ¼) and 0.01 eV of Gaussian smearing. The meta-GGA r²SCAN and the screened hybrid HSE06 each relaxed all the atoms, at a fixed lattice. The learned potential PET-MAD, which knows no charge, relaxed 70 starts near this site and proposed 25 forms. Rough neutral single points, and then the relaxed states' orbitals, suggested which charges could be stable with the Fermi level between about -1.6 and 2.7 eV on HSE06's scale below. No charge past ±4 was tried, nor past ±2 in a cell that differs from the clean one only by an O atom or an added H. r²SCAN relaxed the likeliest forms, and some that were built by rule, with the charge +1, 0 or −1. In each charge that it held, it also relaxed any new form among the lowest two that another learned potential found from those forms and 32 or more distortions. That search had two rounds, whose starts and forms are counted together, repeats included. The second had more and other distortions, and handed up to twice as many forms to r²SCAN. HSE06 relaxed the lowest of them and further starts, with the charge +1, 0 or −1. Each charge's lowest state was then solved again, in every functional, with a free spin and a search for lower electronic states. A charge counts only if it stays at the defect. Its periodic images are removed by this study's own solution of Komsa and Pasquarello's model, with a Gaussian charge and a fitted dipole between layers of calculated permittivity, lined up at the far atoms. As a check, HSE06 relaxed each state again in a cell of twice the area, without that search. A layer's band edges are calculated apart, in the same functional on a k-mesh, and lined up by the potential at its inner atoms. They are the bulk material's, and lack a thin layer's confinement, though a monolayer's are those of the lone sheet. A crystal's have r²SCAN's shift from spin–orbit coupling, which nothing else has, and a glass's lie in the tails of its bands. No energy has vibrations or temperature.", "known_errors": "Against 10 measured levels of dangling bonds at Si and SiC under SiO₂, HSE06 was 0.58 eV off on average (28% of the gap). That failed our check, as it did no better between like cases than predicting no change. On Si its +1/0 levels were on average 0.31 eV too low (28%), and its 0/−1 levels 0.13 eV too high (12%). On SiC those of a C adatom over a second-layer C, which may not be the measured centre, were 2.01 eV too high (62%). Against 46 measured levels of main-group defects in bulk crystals, placed in the middle of such stacks' channels, HSE06 gave a value for 43, and was 0.13 eV off on average (7% of the gap). That missed our marks, but beat predicting no change between like cases. Against 24 measured levels of transition metals placed likewise, HSE06 was 0.18 eV off on average (13% of the gap). That passed our check. Against 9 measured levels in insulators, which are less surely assigned, HSE06 gave a value for 7, and was 0.54 eV off on average (8% of the insulator's calculated gap), mostly too low. That missed our marks, but beat predicting no change between like cases. Against 36 measured valence offsets at insulators, HSE06 was 0.73 eV off on average (36% of their size), mostly too low. That missed our marks, but beat predicting no change between like cases. HSE06's isotropic hyperfine couplings were a median of 22% from 9 measured ones. That missed our marks, but beat predicting no change between like cases. A 4×4 k-mesh moved r²SCAN's formation energies of seven defects by up to 0.03 eV (about 1%) in a stack on Si that is 12 Å wide, and a Si vacancy's by 0.18 eV (about 5%) in one of 11 Å. The search for forms had one round unless the method says two, and it can miss a lower one, above all in a glass. After one round, a harder search put some charge over 0.1 eV lower in r²SCAN in 18 of 70 random defects, by 0.55 eV on average (19% of those formation energies) and up to 1.3. After two, a third round did so in 8 of 50 others, by 0.47 eV on average (23% of those formation energies) and up to 1.0. A state with fewer than two unpaired electrons had our DFT code's light search for lower electronic states, and its standard one lowered none of 180 such states. In 139 defects, VASP's r²SCAN levels on the same structures differed by 0.02 eV on average (0.8% of the first layer's HSE06 gap).", "notes": ["In HSE06 these atoms have left their sites in the clean stack, by up to 2.1 Å: in charge +1, O109. The energies and levels of such a charge include that rearrangement.", "In HSE06's charge 0 the defect's rebonding has left Si104 short of a bond, about 5 Å away and 0.3 Å into the Si from interface 1, the upper (001) face of Si under HfSiO₄. In charge 0 an unpaired electron is centred there. A carrier on such an atom counts as staying at the defect, but the place given and the model of the images don't follow it there. ", "A cell of twice the area moves HSE06's energy of charge +1 by +0.17 eV, so the values aren't converged to better than that.", "The defect may have further levels in its own layer's wider gap, since a charge whose orbital lies in the bands of Si can't be kept on it here.", "At a level outside the gap of Si, one of the two charges would in time give its carrier to those bands. It stays at the defect here, since this thin cell's gap is wider or its own atoms hold it."], "conventions": "Edges, levels and orbitals count from each functional's own valence edge of Si, where that layer comes nearest to the defect. A formation energy has the Fermi level there, and exchanges atoms with H₂ molecules. Atoms keep their numbers in the clean stack. The near atoms' places count from the defect's centre, with z across the layers. Each is at its periodic image nearest that, so a bond may cross the cell's edge. An IAO charge is an atom's charge in our DFT code's intrinsic atomic orbitals. A distortion includes any shift of whole layers against each other, which so small a cell can exaggerate.", "band_edges_eV": {"HSE06": {"Si": {"valence": 0.0, "conduction": 1.13}, "amorphous HfSiO₄": {"valence": -2.76, "conduction": 3.14}}, "HISS": {"Si": {"valence": 0.0, "conduction": 1.41}, "amorphous HfSiO₄": {"valence": -3.16, "conduction": 3.57}}, "TASK": {"Si": {"valence": 0.0, "conduction": 1.0}, "amorphous HfSiO₄": {"valence": -2.51, "conduction": 3.21}}, "r²SCAN": {"Si": {"valence": 0.0, "conduction": 0.76}, "amorphous HfSiO₄": {"conduction": 2.54}}, "G₀W₀ from HSE06, in the bulk crystal, on HSE06's scale, with no like correction to the defect's levels": {"known_error": "G₀W₀'s edges aren't shown to be better than the hybrids'. It has no vertex terms or vibrations, its gap of Si is 1.41 eV, or 26% over the 1.12 measured at room temperature, and a start from r²SCAN made seven crystals' gaps 6 to 15% narrower.", "Si": {"valence": -0.55, "conduction": 0.86}}}, "lowest held charges as the Fermi level rises through the gap of Si": {"HISS": ["+1"], "TASK": ["+1", "−1"], "r²SCAN": ["+1"]}, "charge_transition_levels": [{"charges": "+1/0", "against Si": {"over the conduction edge": ["HSE06", "HISS", "TASK", "r²SCAN"]}, "in_HSE06": {"both_charges_can_be_the_lowest": false, "mass_weighted_distortion_angstrom_root_u": 16.3, "note": "The two charges differ in their bonds, so the distortion and any relaxation energy include that rebonding, which may have a barrier.", "from the edges of amorphous HfSiO₄, eV": {"over_valence": 4.82, "under_conduction": 1.08}, "at the fixed atoms of charge 0": {"vertical_level_eV": 0.0}, "eV in a cell of twice the area": 1.89}}, {"charges": "+1/−1", "against Si": {"over the conduction edge": ["HSE06", "HISS", "r²SCAN"], "in the gap": ["TASK"]}, "in_HSE06": {"both_charges_can_be_the_lowest": true, "mass_weighted_distortion_angstrom_root_u": 15.5, "note": "The two charges differ in their bonds, so the distortion and any relaxation energy include that rebonding, which may have a barrier.", "from the edges of Si, eV": {"under_conduction": -0.11}, "from the edges of amorphous HfSiO₄, eV": {"over_valence": 3.99, "under_conduction": 1.91}, "eV in a cell of twice the area": 1.17}}, {"charges": "0/−1", "eV": {"HSE06": 0.41, "HISS": 0.67, "TASK": 0.19, "r²SCAN": 0.21}, "against Si": {"in the gap": ["HSE06", "HISS", "TASK", "r²SCAN"]}, "in_HSE06": {"both_charges_can_be_the_lowest": false, "mass_weighted_distortion_angstrom_root_u": 11.8, "that without the shift of the whole Si against the rest": 10.6, "note": "The two charges differ in their bonds, so the distortion and any relaxation energy include that rebonding, which may have a barrier.", "from the edges of Si, eV": {"over_valence": 0.41, "under_conduction": 0.72}, "from the edges of amorphous HfSiO₄, eV": {"over_valence": 3.17, "under_conduction": 2.73}, "eV in a cell of twice the area": 0.45}}], "charge_states": [{"charge": "+1", "in_HSE06": {"net_spin_moment_mu_B": 0, "atoms": [{"atom": "H235", "bonds_angstrom": {"Si98": 1.51, "Hf172": 2.404}, "bond_angles_degrees": [108.4], "iao_charge": -0.16}, {"atom": "Si90", "bonds_angstrom": {"O109": 1.656, "Si101": 2.334, "Si85": 2.345, "Si82": 2.356}, "bond_angles_degrees": [96.8, 107.7, 109.1, 110.2, 115.2, 117.6], "iao_charge": 0.48, "iao_charge_in_the_clean_stack": -0.18}, {"atom": "Si98", "bonds_angstrom": {"H235": 1.51, "O109": 1.606, "O107": 1.673, "Si89": 2.332}, "bond_angles_degrees": [97.1, 105.6, 107.2, 110.4, 117.6, 118.1], "iao_charge": 1.12, "iao_charge_in_the_clean_stack": 1.04}, {"atom": "O109", "bonds_angstrom": {"Si98": 1.606, "Si90": 1.656}, "bond_angles_degrees": [142.9], "iao_charge": -0.89, "iao_charge_in_the_clean_stack": -0.85}, {"atom": "Hf172", "bonds_angstrom": {"O220": 1.939, "O207": 1.952, "O190": 2.086, "O227": 2.125, "O223": 2.288, "H235": 2.404, "O107": 2.623}, "iao_charge": 1.61, "iao_charge_in_the_clean_stack": 1.67}, {"atom": "O154", "bonds_angstrom": {"Si219": 1.605, "Hf214": 1.971}, "bond_angles_degrees": [134.0], "iao_charge": -0.85, "iao_charge_in_the_clean_stack": -0.81}, {"atom": "Si156", "bonds_angstrom": {"O165": 1.61, "O226": 1.638, "O185": 1.649, "O133": 1.682}, "bond_angles_degrees": [92.8, 106.0, 107.4, 114.2, 116.1, 117.0], "iao_charge": 1.77, "iao_charge_in_the_clean_stack": 1.72}, {"atom": "Si219", "bonds_angstrom": {"O112": 1.596, "O154": 1.605, "O215": 1.61, "O133": 1.692}, "bond_angles_degrees": [94.5, 108.2, 111.8, 112.3, 113.6, 115.0], "iao_charge": 1.81, "iao_charge_in_the_clean_stack": 1.78}], "new_bonds_angstrom": {"Si98–H235": 1.51, "O154–Si219": 1.61, "Hf172–H235": 2.4}, "broken_bonds_angstrom": {"Si90–Si98": 3.09, "O109–Hf172": 3.94, "O154–Si156": 2.44, "Si219–O220": 3.1}, "largest_move_of_a_host_atom_angstrom": {"within 5 Å": 2.09, "beyond": 0.49}, "included_correction_for_periodic_images_eV": 0.0, "near_atoms_angstrom": {"H114": [1.18, 1.1, 0.62], "Si103": [1.55, -0.76], "H235": [-2.09, 0.97], "O109": [-0.9, -0.83], "O135": [0.22, 0.58, 2.79], "Si98": [-2.33, -1.63, -0.38], "Si92": [-0.21, 2.51, -1.91], "Si93": [2.56, -0.27, -1.93], "O215": [1.08, -2.0, 2.7], "Si191": [0.16, -0.89, 3.47], "Si90": [-0.15, -3.07, -2.03], "Si89": [-3.09, -0.24, -2.1], "Si84": [-1.57, 1.11, -3.26], "Si127": [-0.63, 1.9, 3.25], "Si85": [1.19, -1.62, -3.3], "O203": [-2.17, 1.75, 2.75], "O207": [-1.36, -1.38, 3.44], "O112": [1.4, -3.71, 0.67], "O107": [-3.33, -2.86, 0.14], "Si219": [-3.42, 2.22], "Hf172": [-2.68, -2.6, 2.67], "O220": [-1.41, -3.94, 2.07], "Si101": [-4.59, -0.63], "O227": [-4.25, -1.18, 2.72], "O154": [3.18, -3.63, 2.65], "Si82": [-1.58, -4.3, -3.44], "O133": [1.08, -4.75, 3.1], "Hf214": [4.81, -2.53, 2.48], "O190": [-2.79, -3.49, 4.55], "O223": [-4.47, -4.01, 2.49], "O185": [3.34, 4.61, 3.89], "O165": [2.73, -3.89, 5.15], "Si156": [-5.15, 4.28], "O226": [1.47, 4.74, 5.35]}}, "change of HSE06's formation energy in a cell of twice the area, eV": 0.17, "higher_forms_without_the_electronic_search": {"r²SCAN": [{"eV_higher": 0.59, "net_spin_moment_mu_B": 0, "new_bonds_angstrom": {"Si90–O109": 1.67, "Si98–H235": 1.52, "Hf172–H235": 2.33}, "broken_bonds_angstrom": {"Si90–Si98": 3.09, "O109–Hf172": 3.93}}, {"eV_higher": 0.68, "net_spin_moment_mu_B": 0, "new_bonds_angstrom": {"O109–H235": 0.97}}, {"eV_higher": 0.89, "net_spin_moment_mu_B": 0, "new_bonds_angstrom": {"Si96–O110": 1.73, "Si99–H235": 1.52, "Hf178–H235": 2.15}, "broken_bonds_angstrom": {"Si96–Si99": 2.94, "O111–Hf196": 3.33}}, {"eV_higher": 1.07, "net_spin_moment_mu_B": 0, "new_bonds_angstrom": {"O110–H235": 0.99}, "broken_bonds_angstrom": {"O111–Hf196": 3.21}}, {"eV_higher": 1.33, "net_spin_moment_mu_B": 0, "new_bonds_angstrom": {"Si89–H235": 1.59, "Si98–H235": 1.62}, "broken_bonds_angstrom": {"Si89–Si98": 3.11}}, {"eV_higher": 1.47, "net_spin_moment_mu_B": 0, "new_bonds_angstrom": {"Si103–H235": 1.48}, "broken_bonds_angstrom": {"Si103–Si104": 3.81}}]}}, {"charge": "0", "formation_energy_eV": {"HSE06": 1.14, "HISS": 1.09}, "in_HSE06": {"atoms": [{"atom": "H235", "bonds_angstrom": {"Si103": 1.484}, "iao_charge": -0.07}, {"atom": "Si104", "bonds_angstrom": {"O115": 1.638, "Si96": 2.358, "Si95": 2.377}, "bond_angles_degrees": [104.8, 118.3, 124.5], "iao_charge": 0.54, "iao_charge_in_the_clean_stack": 0.6}, {"atom": "Si103", "bonds_angstrom": {"H114": 1.478, "H235": 1.484, "Si93": 2.341, "Si92": 2.345}, "bond_angles_degrees": [105.4, 106.6, 109.0, 110.5, 111.9, 113.1], "iao_charge": 0.21, "iao_charge_in_the_clean_stack": 0.06}], "new_bonds_angstrom": {"Si103–H235": 1.48}, "broken_bonds_angstrom": {"Si103–Si104": 4.09}, "largest_move_of_a_host_atom_angstrom": {"within 5 Å": 0.8, "beyond": 0.98}, "hirshfeld_spins": {"Si104": 0.5}, "hyperfine_couplings_MHz": [{"atom": "Si104", "isotope": "Si-29", "isotropic": -381.0, "principal_values": [-499.6, -323.7, -319.6]}, {"atom": "Si87", "isotope": "Si-29", "isotropic": -49.6, "principal_values": [-58.7, -45.9, -44.2]}, {"atom": "Si88", "isotope": "Si-29", "isotropic": -43.3, "principal_values": [-53.9, -38.6, -37.5]}, {"atom": "Si95", "isotope": "Si-29", "isotropic": -33.2, "principal_values": [-39.8, -32.0, -27.8]}], "included_correction_for_periodic_images_eV": 0.0, "near_atoms_angstrom": {"H235": [0.0, 0.0, 0.0], "Si103": [0.99, -0.59], "H114": [0.5], "O109": [-1.79, -1.46, 0.92], "O135": [0.21, 0.65, 2.81], "Si98": [-2.11, -1.97, -0.58], "Si92": [-0.27, 2.43, -1.89], "Si93": [2.46, -0.36, -1.86], "O215": [0.96, -1.96, 2.78], "Si90": [-0.44, -3.03, -1.95], "Si191": [0.12, -0.78, 3.57], "Si89": [-3.05, -0.37, -2.04], "Si85": [1.05, -1.69, -3.23], "Si84": [1.07, -3.27], "O112": [1.22, -3.59, 0.67], "Si127": [-0.61, 1.97, 3.29], "O203": [-2.17, 1.85, 2.87], "O115": [3.54, 3.17], "Si104": [3.9, 3.8, -0.47], "Si95": [2.42, 5.13, -1.77], "Si96": [5.02, 2.44, -2.03]}}, "change of HSE06's formation energy in a cell of twice the area, eV": 0.0, "higher_forms_without_the_electronic_search": {"r²SCAN": [{"eV_higher": 0.5, "new_bonds_angstrom": {"Si99–H235": 1.47}, "broken_bonds_angstrom": {"Si96–Si99": 3.16}}, {"eV_higher": 0.59, "new_bonds_angstrom": {"Si89–H235": 1.7, "Si98–H235": 1.56}, "broken_bonds_angstrom": {"Si89–Si98": 3.24}}]}}, {"charge": "−1", "formation_energy_eV": {"HSE06": 1.55, "HISS": 1.76, "r²SCAN": 1.21}, "in_HSE06": {"net_spin_moment_mu_B": 0, "atoms": [{"atom": "H235", "bonds_angstrom": {"Si98": 1.496}, "iao_charge": -0.16}, {"atom": "Si98", "bonds_angstrom": {"H235": 1.496, "O109": 1.609, "Si89": 2.341, "Si90": 2.381}, "bond_angles_degrees": [96.5, 100.1, 105.7, 105.8, 118.2, 125.1], "iao_charge": 0.74, "iao_charge_in_the_clean_stack": 1.04}, {"atom": "O107", "bonds_angstrom": {"Si97": 1.61, "Hf172": 2.111}, "bond_angles_degrees": [158.3], "iao_charge": -0.9, "iao_charge_in_the_clean_stack": -0.9}], "new_bonds_angstrom": {"Si98–H235": 1.5, "O107–Hf172": 2.11}, "broken_bonds_angstrom": {"Si98–O107": 3.02}, "largest_move_of_a_host_atom_angstrom": {"beyond": 0.29}, "included_correction_for_periodic_images_eV": 0.02, "near_atoms_angstrom": {"H235": [-0.3, -0.27, -0.81], "H114": [1.19, 1.15, 0.62], "Si98": [-1.41, -1.27, -0.68], "Si103": [1.55, -0.78], "O109": [-1.74, -1.36, 0.89], "O135": [0.12, 0.58, 2.8], "Si92": [-0.23, 2.5, -1.93], "Si93": [2.54, -0.31, -1.91], "O215": [0.92, -2.01, 2.79], "Si90": [-0.38, -2.99, -1.96], "Si191": [-0.02, -0.87, 3.52], "Si89": [-3.0, -0.29, -2.09], "Si85": [1.11, -3.24], "Si84": [-1.62, 1.15, -3.31], "Si127": [1.92, 3.29], "O112": [1.24, -3.63, 0.68], "O203": [-2.23, 1.84, 2.89], "Hf172": [-2.71, -2.44, 2.24], "O107": [-3.3, -3.35, 0.43], "Si97": [-4.2, -4.22, -0.59]}}, "change of HSE06's formation energy in a cell of twice the area, eV": 0.05, "higher_forms_without_the_electronic_search": {"r²SCAN": [{"eV_higher": 0.6, "net_spin_moment_mu_B": 0, "broken_bonds_angstrom": {"Si87–Si92": 2.91}}, {"eV_higher": 0.71, "net_spin_moment_mu_B": 0, "new_bonds_angstrom": {"Si103–H235": 1.52}, "broken_bonds_angstrom": {"Si103–Si104": 2.97}}, {"eV_higher": 0.82, "net_spin_moment_mu_B": 0, "new_bonds_angstrom": {"O109–Si191": 1.72}, "broken_bonds_angstrom": {"Si98–O107": 2.89, "Si191–O205": 3.11}}, {"eV_higher": 0.96, "net_spin_moment_mu_B": 0, "new_bonds_angstrom": {"Si89–H235": 1.56}, "broken_bonds_angstrom": {"Si81–Si89": 2.8}}, {"eV_higher": 1.03, "net_spin_moment_mu_B": 0, "new_bonds_angstrom": {"Si99–H235": 1.62}}]}}], "agreement_of_the_functionals": {"formation_energies_of_one_sign": "3 of 3"}, "run_times": ["r²SCAN relaxation in our DFT code (234 atoms): 97 s on 16 vCPUs (AMD EPYC).", "search of the defect's forms with the learned potential PET-MAD, 2 runs (235 atoms): 406 to 725 s each on 16 vCPUs (AMD EPYC, Intel Xeon).", "r²SCAN single point with a search for lower states in our DFT code (234 atoms): 191 s on 16 vCPUs (AMD EPYC).", "r²SCAN rough single points on the proposed forms in our DFT code, 7 runs (235 atoms): 38 to 159 s each on 16 vCPUs (AMD EPYC, AMD EPYC 9755, Intel Xeon 6975P-C).", "r²SCAN relaxation in our DFT code, 33 runs (234 to 235 atoms): 12 to 22 s each on one H100.", "relaxations with a learned potential, and not DFT, 6 runs (235 atoms): 5 to 16 s each on one shared H100.", "r²SCAN single point with a search for lower states in our DFT code, 5 runs (235 atoms): 14 to 16 s each on one H100.", "HSE06 relaxation in our DFT code (234 atoms): 419 s on 16 vCPUs (AMD EPYC).", "HSE06 single point with a search for lower states in our DFT code (234 atoms): 46 s on one H200.", "HSE06 relaxation in our DFT code, 6 runs (235 to 469 atoms): 18 to 108 s each on one H100.", "HSE06 single point with a search for lower states in our DFT code, 4 runs (235 atoms): 45 to 52 s each on one H100.", "HISS single point with a search for lower states in our DFT code, 4 runs (234 to 235 atoms): 59 to 94 s each on one H100.", "TASK single point with a search for lower states in our DFT code, 3 runs (235 atoms): 15 to 16 s each on one H100.", "TASK single point with a search for lower states in our DFT code (234 atoms): 209 s on 16 vCPUs (AMD EPYC).", "HSE06 relaxation in our DFT code (468 atoms): 43 s on one H200."]}